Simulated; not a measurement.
{"material": "amorphous P₀.₈B₀.₂O₁.₆₇N₀.₄₂ on 4H-SiC", "family": "amorphous insulators on GaN and silicon carbide", "design": {"channel": "4H-SiC", "host": "P", "guest": "B", "share": 0.2, "nitrogen": 0.2}, "what": "one periodic stack of amorphous P₀.₈B₀.₂O₁.₆₇N₀.₄₂ and 4H-SiC(0001), with two interfaces", "formula": "B7C120H24N17O67P28Si120", "method": "Quenched from the melt with the learned potential PET-MAD, and partly relaxed in r²SCAN with the channel's inner planes held. The barriers use this stack's line-up, HSE06 edges for the channel, and dielectric-dependent PBE0 edges for the vibrating glass. The channel is two mirrored halves, whose backs are capped with hydrogen and face each other across a gap.", "check_against_measurements": {"summary": "Barriers for holes were compared with 18 photoemission values from three groups, mostly of simple oxides on GaN. A change of insulator within one group's values was 0.63 eV off, against 1.03 eV for predicting no change, but among the metal oxides alone it was hardly better than predicting no change. Barriers for electrons failed the same check (1.6 eV off, no better than no change), and oxynitrides, the interface's own dipole and the other properties are unchecked.", "properties": {"barrier for holes": {"bar": "missed, with an error in a change of 0.63 eV, where 0.5 was allowed and predicting no change gives 1.03", "least_change_taken_as_resolved": "0.65 eV"}}, "failed": {"barrier for electrons": "an error in a change of 1.63 eV, against a bar of 0.50 and 1.60 for predicting no change"}}, "known_limit": "Against 12 measured cases on GaN and SiC, ten of this method's conduction edges were within about 0.8 eV, as often high as low. MgO's was about 3 eV too low, and that of an oxide of Al and Ti 1.5 eV too high. So a change in the barrier for electrons between insulators was no better than predicting none.", "caveats": ["By our own rule, a cell is partly crystallised if its cations' strongest Bragg peak is over half a perfect crystal's. Glassy ones have 0.15 to 0.4 of it, and some lie between.", "The hybrid's gaps of these glasses can miss those of real films by about 2 eV either way. Silica's is 9.9 eV against a measured 8.9 (Afanas'ev and Stesmans, 2000), and MgO's barriers on GaN are 2.3 eV for holes and 0.1 for electrons, against a measured 1.2 and 2.8 (Supardan and colleagues, 2019)."], "quench_ps": 13.8, "partly_crystallised": false, "strongest_bragg_peak_of_the_cations": 0.199, "barriers_ev": {"electrons": 4.221, "holes": 1.113}, "r2scan_gap_at_one_k_point_ev": 0.015, "largest_force_left_ev_angstrom": 0.123, "structure_from_learned_potential": {"lattice_angstrom": [[9.228, 5.328, 0.0], [-9.228, 5.328, 0.0], [0.0, 0.0, 50.299]], "sites_fractional": [["Si", 0.9993, 0.4982, 0.5452], ["Si", 0.1627, 0.8304, 0.5466], ["Si", 0.9905, 0.9927, 0.5453], ["Si", 0.1747, 0.3412, 0.5459], ["Si", 0.3316, 0.6668, 0.5444], ["Si", 0.3383, 0.1658, 0.545], ["Si", 0.4945, 0.4979, 0.5427], ["Si", 0.6631, 0.8364, 0.5433], ["Si", 0.5036, 0.9984, 0.545], ["Si", 0.6666, 0.3429, 0.5469], ["Si", 0.8265, 0.6674, 0.5453], ["Si", 0.8389, 0.1756, 0.545], ["C", 0.1643, 0.6657, 0.5329], ["C", 0.3342, 0.9974, 0.5331], ["C", 0.1652, 0.1644, 0.5351], ["C", 0.3328, 0.5027, 0.5309], ["C", 0.4975, 0.8325, 0.5312], ["C", 0.499, 0.3324, 0.5312], ["C", 0.6633, 0.6681, 0.5314], ["C", 0.8325, 0.0046, 0.5321], ["C", 0.6681, 0.1728, 0.534], ["C", 0.8346, 0.504, 0.533], ["C", 0.9961, 0.8315, 0.5326], ["C", 0.0057, 0.3362, 0.532], ["Si", 0.1659, 0.6664, 0.4952], ["Si", 0.3336, 0.9993, 0.4954], ["Si", 0.1661, 0.1661, 0.4958], ["Si", 0.333, 0.5006, 0.4942], ["Si", 0.4993, 0.8328, 0.4943], ["Si", 0.5002, 0.3326, 0.4945], ["Si", 0.6662, 0.6669, 0.4944], ["Si", 0.8335, 0.0012, 0.4947], ["Si", 0.6668, 0.1684, 0.4956], ["Si", 0.8335, 0.501, 0.4953], ["Si", 0.9991, 0.8325, 0.4952], ["Si", 0.0015, 0.334, 0.4949], ["C", 0.1667, 0.5, 0.4824], ["C", 0.3333, 0.8333, 0.4824], ["C", 0.1667, 1.0, 0.4824], ["C", 0.3333, 0.3333, 0.4824], ["C", 0.5, 0.6667, 0.4824], ["C", 0.5, 0.1667, 0.4824], ["C", 0.6667, 0.5, 0.4824], ["C", 0.8333, 0.8333, 0.4824], ["C", 0.6667, 1.0, 0.4824], ["C", 0.8333, 0.3333, 0.4824], ["C", 0.0, 0.6667, 0.4824], ["C", 0.0, 0.1667, 0.4824], ["Si", 0.1667, 0.5, 0.4447], ["Si", 0.3333, 0.8333, 0.4447], ["Si", 0.1667, 1.0, 0.4447], ["Si", 0.3333, 0.3333, 0.4447], ["Si", 0.5, 0.6667, 0.4447], ["Si", 0.5, 0.1667, 0.4447], ["Si", 0.6667, 0.5, 0.4447], ["Si", 0.8333, 0.8333, 0.4447], ["Si", 0.6667, 1.0, 0.4447], ["Si", 0.8333, 0.3333, 0.4447], ["Si", 0.0, 0.6667, 0.4447], ["Si", 0.0, 0.1667, 0.4447], ["C", 0.1667, 0.6667, 0.4322], ["C", 0.3333, 0.0, 0.4322], ["C", 0.1667, 0.1667, 0.4322], ["C", 0.3333, 0.5, 0.4322], ["C", 0.5, 0.8333, 0.4322], ["C", 0.5, 0.3333, 0.4322], ["C", 0.6667, 0.6667, 0.4322], ["C", 0.8333, 0.0, 0.4322], ["C", 0.6667, 0.1667, 0.4322], ["C", 0.8333, 0.5, 0.4322], ["C", 0.0, 0.8333, 0.4322], ["C", 0.0, 0.3333, 0.4322], ["Si", 0.1667, 0.6667, 0.3946], ["Si", 0.3333, 0.0, 0.3946], ["Si", 0.1667, 0.1667, 0.3946], ["Si", 0.3333, 0.5, 0.3946], ["Si", 0.5, 0.8333, 0.3946], ["Si", 0.5, 0.3333, 0.3946], ["Si", 0.6667, 0.6667, 0.3946], ["Si", 0.8333, 0.0, 0.3946], ["Si", 0.6667, 0.1667, 0.3946], ["Si", 0.8333, 0.5, 0.3946], ["Si", 0.0, 0.8333, 0.3946], ["Si", 0.0, 0.3333, 0.3946], ["C", 1.0, 0.5, 0.3822], ["C", 0.1667, 0.8333, 0.3822], ["C", 0.0, 0.0, 0.3822], ["C", 0.1667, 0.3333, 0.3822], ["C", 0.3333, 0.6667, 0.3822], ["C", 0.3333, 0.1667, 0.3822], ["C", 0.5, 0.5, 0.3822], ["C", 0.6667, 0.8333, 0.3822], ["C", 0.5, 1.0, 0.3822], ["C", 0.6667, 0.3333, 0.3822], ["C", 0.8333, 0.6667, 0.3822], ["C", 0.8333, 0.1667, 0.3822], ["Si", 1.0, 0.5, 0.3446], ["Si", 0.1667, 0.8333, 0.3446], ["Si", 0.0, 0.0, 0.3446], ["Si", 0.1667, 0.3333, 0.3446], ["Si", 0.3333, 0.6667, 0.3446], ["Si", 0.3333, 0.1667, 0.3446], ["Si", 0.5, 0.5, 0.3446], ["Si", 0.6667, 0.8333, 0.3446], ["Si", 0.5, 1.0, 0.3446], ["Si", 0.6667, 0.3333, 0.3446], ["Si", 0.8333, 0.6667, 0.3446], ["Si", 0.8333, 0.1667, 0.3446], ["C", 0.1667, 0.6667, 0.3321], ["C", 0.3333, 0.0, 0.3321], ["C", 0.1667, 0.1667, 0.3321], ["C", 0.3333, 0.5, 0.3321], ["C", 0.5, 0.8333, 0.3321], ["C", 0.5, 0.3333, 0.3321], ["C", 0.6667, 0.6667, 0.3321], ["C", 0.8333, 0.0, 0.3321], ["C", 0.6667, 0.1667, 0.3321], ["C", 0.8333, 0.5, 0.3321], ["C", 0.0, 0.8333, 0.3321], ["C", 0.0, 0.3333, 0.3321], ["H", 0.1667, 0.6667, 0.3108], ["H", 0.3333, 0.0, 0.3108], ["H", 0.1667, 0.1667, 0.3108], ["H", 0.3333, 0.5, 0.3108], ["H", 0.5, 0.8333, 0.3108], ["H", 0.5, 0.3333, 0.3108], ["H", 0.6667, 0.6667, 0.3108], ["H", 0.8333, 0.0, 0.3108], ["H", 0.6667, 0.1667, 0.3108], ["H", 0.8333, 0.5, 0.3108], ["H", 0.0, 0.8333, 0.3108], ["H", 0.0, 0.3333, 0.3108], ["Si", 0.9942, 0.4982, 0.0012], ["Si", 0.1602, 0.8285, 0.0025], ["Si", 0.9976, 0.9929, 0.0002], ["Si", 0.1697, 0.34, 0.9987], ["Si", 0.3324, 0.6804, 0.0005], ["Si", 0.3351, 0.1597, 0.9985], ["Si", 0.4937, 0.5008, 0.9985], ["Si", 0.6693, 0.8415, 0.9989], ["Si", 0.5046, 0.0096, 0.0027], ["Si", 0.6714, 0.3404, 0.0008], ["Si", 0.8332, 0.6656, 0.0011], ["Si", 0.8367, 0.1668, 0.9995], ["C", 0.1626, 0.664, 0.0135], ["C", 0.3303, 0.9966, 0.0137], ["C", 0.1682, 0.1671, 0.0095], ["C", 0.3332, 0.5081, 0.0117], ["C", 0.5032, 0.8392, 0.0126], ["C", 0.4976, 0.3333, 0.0108], ["C", 0.6639, 0.6681, 0.0103], ["C", 0.8355, 0.9997, 0.0128], ["C", 0.6727, 0.174, 0.0132], ["C", 0.8327, 0.5023, 0.0145], ["C", 0.9975, 0.8314, 0.0143], ["C", 0.0021, 0.3347, 0.0119], ["Si", 0.1659, 0.6658, 0.0508], ["Si", 0.3325, 0.9997, 0.0507], ["Si", 0.1669, 0.1668, 0.0491], ["Si", 0.3333, 0.5018, 0.0497], ["Si", 0.5009, 0.834, 0.0503], ["Si", 0.4993, 0.3332, 0.0495], ["Si", 0.6659, 0.667, 0.0494], ["Si", 0.8337, 0.9997, 0.0501], ["Si", 0.6684, 0.1685, 0.0504], ["Si", 0.8332, 0.5003, 0.0511], ["Si", 0.9993, 0.8329, 0.051], ["Si", 0.0005, 0.3334, 0.0498], ["C", 0.1667, 0.5, 0.0625], ["C", 0.3333, 0.8333, 0.0625], ["C", 0.1667, 1.0, 0.0625], ["C", 0.3333, 0.3333, 0.0625], ["C", 0.5, 0.6667, 0.0625], ["C", 0.5, 0.1667, 0.0625], ["C", 0.6667, 0.5, 0.0625], ["C", 0.8333, 0.8333, 0.0625], ["C", 0.6667, 1.0, 0.0625], ["C", 0.8333, 0.3333, 0.0625], ["C", 0.0, 0.6667, 0.0625], ["C", 0.0, 0.1667, 0.0625], ["Si", 0.1667, 0.5, 0.1001], ["Si", 0.3333, 0.8333, 0.1001], ["Si", 0.1667, 1.0, 0.1001], ["Si", 0.3333, 0.3333, 0.1001], ["Si", 0.5, 0.6667, 0.1001], ["Si", 0.5, 0.1667, 0.1001], ["Si", 0.6667, 0.5, 0.1001], ["Si", 0.8333, 0.8333, 0.1001], ["Si", 0.6667, 1.0, 0.1001], ["Si", 0.8333, 0.3333, 0.1001], ["Si", 0.0, 0.6667, 0.1001], ["Si", 0.0, 0.1667, 0.1001], ["C", 0.1667, 0.6667, 0.1127], ["C", 0.3333, 0.0, 0.1127], ["C", 0.1667, 0.1667, 0.1127], ["C", 0.3333, 0.5, 0.1127], ["C", 0.5, 0.8333, 0.1127], ["C", 0.5, 0.3333, 0.1127], ["C", 0.6667, 0.6667, 0.1127], ["C", 0.8333, 0.0, 0.1127], ["C", 0.6667, 0.1667, 0.1127], ["C", 0.8333, 0.5, 0.1127], ["C", 0.0, 0.8333, 0.1127], ["C", 0.0, 0.3333, 0.1127], ["Si", 0.1667, 0.6667, 0.1502], ["Si", 0.3333, 0.0, 0.1502], ["Si", 0.1667, 0.1667, 0.1502], ["Si", 0.3333, 0.5, 0.1502], ["Si", 0.5, 0.8333, 0.1502], ["Si", 0.5, 0.3333, 0.1502], ["Si", 0.6667, 0.6667, 0.1502], ["Si", 0.8333, 0.0, 0.1502], ["Si", 0.6667, 0.1667, 0.1502], ["Si", 0.8333, 0.5, 0.1502], ["Si", 0.0, 0.8333, 0.1502], ["Si", 0.0, 0.3333, 0.1502], ["C", 1.0, 0.5, 0.1626], ["C", 0.1667, 0.8333, 0.1626], ["C", 0.0, 0.0, 0.1626], ["C", 0.1667, 0.3333, 0.1626], ["C", 0.3333, 0.6667, 0.1626], ["C", 0.3333, 0.1667, 0.1626], ["C", 0.5, 0.5, 0.1626], ["C", 0.6667, 0.8333, 0.1626], ["C", 0.5, 1.0, 0.1626], ["C", 0.6667, 0.3333, 0.1626], ["C", 0.8333, 0.6667, 0.1626], ["C", 0.8333, 0.1667, 0.1626], ["Si", 1.0, 0.5, 0.2002], ["Si", 0.1667, 0.8333, 0.2002], ["Si", 0.0, 0.0, 0.2002], ["Si", 0.1667, 0.3333, 0.2002], ["Si", 0.3333, 0.6667, 0.2002], ["Si", 0.3333, 0.1667, 0.2002], ["Si", 0.5, 0.5, 0.2002], ["Si", 0.6667, 0.8333, 0.2002], ["Si", 0.5, 1.0, 0.2002], ["Si", 0.6667, 0.3333, 0.2002], ["Si", 0.8333, 0.6667, 0.2002], ["Si", 0.8333, 0.1667, 0.2002], ["C", 0.1667, 0.6667, 0.2128], ["C", 0.3333, 0.0, 0.2128], ["C", 0.1667, 0.1667, 0.2128], ["C", 0.3333, 0.5, 0.2128], ["C", 0.5, 0.8333, 0.2128], ["C", 0.5, 0.3333, 0.2128], ["C", 0.6667, 0.6667, 0.2128], ["C", 0.8333, 0.0, 0.2128], ["C", 0.6667, 0.1667, 0.2128], ["C", 0.8333, 0.5, 0.2128], ["C", 0.0, 0.8333, 0.2128], ["C", 0.0, 0.3333, 0.2128], ["H", 0.1667, 0.6667, 0.234], ["H", 0.3333, 0.0, 0.234], ["H", 0.1667, 0.1667, 0.234], ["H", 0.3333, 0.5, 0.234], ["H", 0.5, 0.8333, 0.234], ["H", 0.5, 0.3333, 0.234], ["H", 0.6667, 0.6667, 0.234], ["H", 0.8333, 0.0, 0.234], ["H", 0.6667, 0.1667, 0.234], ["H", 0.8333, 0.5, 0.234], ["H", 0.0, 0.8333, 0.234], ["H", 0.0, 0.3333, 0.234], ["O", 0.3409, 0.5597, 0.9324], ["P", 0.2463, 0.7838, 0.949], ["O", 0.0316, 0.908, 0.7587], ["O", 0.5926, 0.0662, 0.6881], ["N", 0.1494, 0.8228, 0.5792], ["O", 0.7159, 0.3467, 0.6422], ["O", 0.0275, 0.3269, 0.7745], ["O", 0.6738, 0.8682, 0.9664], ["O", 0.1804, 0.6705, 0.9276], ["O", 0.5138, 0.8467, 0.8125], ["O", 0.0491, 0.5406, 0.6941], ["O", 0.5473, 0.2288, 0.7865], ["P", 0.2385, 0.572, 0.9093], ["P", 0.7538, 0.0171, 0.9487], ["O", 0.4605, 0.044, 0.818], ["N", 0.3879, 0.3893, 0.8012], ["O", 0.8119, 0.23, 0.7421], ["O", 0.467, 0.4953, 0.966], ["B", 0.5084, 0.5681, 0.6299], ["P", 0.0349, 0.1762, 0.7728], ["O", 0.2996, 0.1164, 0.7995], ["P", 0.3436, 0.671, 0.6085], ["N", 0.674, 0.3836, 0.5798], ["P", 0.7679, 0.2355, 0.633], ["O", 0.5091, 0.0378, 0.971], ["O", 0.8021, 0.6778, 0.7446], ["P", 0.6985, 0.5273, 0.7294], ["P", 0.5701, 0.3536, 0.6407], ["B", 0.175, 0.9073, 0.5996], ["O", 0.8238, 0.1986, 0.66], ["O", 0.8616, 0.2067, 0.5773], ["O", 0.5447, 0.4644, 0.8452], ["P", 0.7165, 0.061, 0.678], ["O", 0.0832, 0.1793, 0.7162], ["O", 0.3333, 0.6683, 0.5766], ["O", 0.5694, 0.6475, 0.8086], ["O", 0.5899, 0.5238, 0.7122], ["O", 0.9684, 0.4946, 0.9688], ["O", 0.9447, 0.9511, 0.5774], ["P", 0.9411, 0.8477, 0.6771], ["N", 0.6201, 0.8692, 0.8927], ["N", 0.4837, 0.479, 0.5764], ["O", 0.6902, 0.9264, 0.66], ["O", 0.3426, 0.9378, 0.9372], ["B", 0.3394, 0.4193, 0.5937], ["O", 0.3644, 0.1641, 0.5772], ["O", 0.8332, 0.1372, 0.8837], ["O", 0.1932, 0.3676, 0.9664], ["N", 0.6009, 0.4992, 0.6221], ["O", 0.4741, 0.2131, 0.623], ["P", 0.6089, 0.7849, 0.8259], ["B", 0.4338, 0.1286, 0.8014], ["N", 0.1344, 0.8079, 0.9681], ["P", 0.744, 0.0247, 0.9025], ["O", 0.0371, 0.726, 0.7256], ["N", 0.6685, 0.8531, 0.5779], ["P", 0.9043, 0.3485, 0.76], ["P", 0.8378, 0.5012, 0.9538], ["O", 0.66, 0.1044, 0.6199], ["O", 0.4901, 0.8202, 0.6127], ["O", 0.7762, 0.7512, 0.6702], ["O", 0.0068, 0.8234, 0.9247], ["P", 0.9593, 0.8094, 0.7368], ["O", 0.6668, 0.4859, 0.8012], ["P", 0.8001, 0.8308, 0.5917], ["O", 0.6971, 0.3774, 0.9685], ["P", 0.4026, 0.8834, 0.8273], ["N", 0.6534, 0.0458, 0.9279], ["P", 0.9702, 0.0577, 0.7018], ["B", 0.5668, 0.8946, 0.5905], ["O", 0.4577, 0.9068, 0.8574], ["P", 0.6349, 0.7677, 0.6726], ["P", 0.9903, 0.8141, 0.9532], ["O", 0.3212, 0.308, 0.9296], ["O", 0.7609, 0.8903, 0.8285], ["O", 0.9885, 0.4692, 0.5774], ["N", 0.9372, 0.8882, 0.71], ["O", 0.2099, 0.2362, 0.7638], ["O", 0.8117, 0.4922, 0.7157], ["O", 0.9097, 0.3379, 0.6177], ["N", 0.8447, 0.1514, 0.9669], ["N", 0.3885, 0.5442, 0.6139], ["P", 0.5308, 0.4855, 0.8171], ["O", 0.2188, 0.6577, 0.6225], ["O", 0.0305, 0.79, 0.6682], ["P", 0.6797, 0.3821, 0.7812], ["O", 0.2106, 0.3747, 0.5774], ["O", 0.8055, 0.8398, 0.6205], ["O", 0.537, 0.657, 0.6516], ["O", 0.328, 0.7343, 0.9687], ["N", 0.2088, 0.0122, 0.6179], ["O", 0.2996, 0.2902, 0.611], ["P", 0.4822, 0.7927, 0.8752], ["P", 0.3281, 0.4208, 0.9464], ["N", 0.8298, 0.3963, 0.7824], ["N", 0.3385, 0.685, 0.8885], ["O", 0.3449, 0.1252, 0.9664], ["O", 0.516, 0.7111, 0.852], ["O", 0.9866, 0.944, 0.9682], ["N", 0.8527, 0.6601, 0.9666], ["O", 0.5099, 0.3622, 0.6659], ["O", 0.2509, 0.7822, 0.8227], ["O", 0.9883, 0.0163, 0.6716], ["O", 0.8406, 0.4953, 0.9253], ["B", 0.9203, 0.3389, 0.5901], ["O", 0.6319, 0.4163, 0.7533], ["P", 0.3261, 0.163, 0.6075], ["P", 0.6362, 0.5009, 0.5893], ["P", 0.2632, 0.241, 0.7934], ["O", 0.8374, 0.9852, 0.9258], ["O", 0.5785, 0.7613, 0.6989], ["O", 0.1115, 0.4344, 0.9035], ["O", 0.1043, 0.1852, 0.8042], ["B", 0.4043, 0.0457, 0.9571], ["N", 0.78, 0.6698, 0.5799], ["P", 0.9841, 0.5598, 0.7176], ["O", 0.8255, 0.0639, 0.7004], ["O", 0.0105, 0.5001, 0.7444], ["O", 0.5196, 0.9742, 0.5766]]}, "structure_after_r2scan": {"lattice_angstrom": [[9.228, 5.328, 0.0], [-9.228, 5.328, 0.0], [0.0, 0.0, 50.299]], "sites_fractional": [["Si", 0.9986, 0.4948, 0.5454], ["Si", 0.1626, 0.8279, 0.5464], ["Si", 0.99, 0.9908, 0.5451], ["Si", 0.1746, 0.338, 0.5459], ["Si", 0.3316, 0.6647, 0.5441], ["Si", 0.336, 0.1622, 0.5445], ["Si", 0.4952, 0.4968, 0.5427], ["Si", 0.6633, 0.8352, 0.5434], ["Si", 0.5031, 0.9961, 0.545], ["Si", 0.6663, 0.3396, 0.5464], ["Si", 0.827, 0.6651, 0.5452], ["Si", 0.838, 0.1727, 0.5447], ["C", 0.164, 0.663, 0.533], ["C", 0.3336, 0.9951, 0.5331], ["C", 0.1643, 0.1621, 0.5349], ["C", 0.333, 0.5007, 0.5311], ["C", 0.4971, 0.8304, 0.5312], ["C", 0.4978, 0.3299, 0.5313], ["C", 0.6637, 0.6666, 0.5316], ["C", 0.8321, 0.0027, 0.532], ["C", 0.6673, 0.1698, 0.5338], ["C", 0.8347, 0.5017, 0.5329], ["C", 0.9962, 0.8298, 0.5326], ["C", 0.0057, 0.3339, 0.5321], ["Si", 0.1657, 0.6658, 0.4952], ["Si", 0.3335, 0.9988, 0.4953], ["Si", 0.1657, 0.1655, 0.4957], ["Si", 0.3331, 0.5003, 0.4943], ["Si", 0.4993, 0.8325, 0.4943], ["Si", 0.4998, 0.3323, 0.4945], ["Si", 0.666, 0.6667, 0.4945], ["Si", 0.8334, 0.001, 0.4947], ["Si", 0.6666, 0.1678, 0.4955], ["Si", 0.8339, 0.5007, 0.4952], ["Si", 0.9991, 0.8321, 0.4951], ["Si", 0.0017, 0.3337, 0.4949], ["C", 0.1667, 0.5, 0.4824], ["C", 0.3333, 0.8333, 0.4824], ["C", 0.1667, 1.0, 0.4824], ["C", 0.3333, 0.3333, 0.4824], ["C", 0.5, 0.6667, 0.4824], ["C", 0.5, 0.1667, 0.4824], ["C", 0.6667, 0.5, 0.4824], ["C", 0.8333, 0.8333, 0.4824], ["C", 0.6667, 1.0, 0.4824], ["C", 0.8333, 0.3333, 0.4824], ["C", 0.0, 0.6667, 0.4824], ["C", 0.0, 0.1667, 0.4824], ["Si", 0.1667, 0.5, 0.4447], ["Si", 0.3333, 0.8333, 0.4447], ["Si", 0.1667, 1.0, 0.4447], ["Si", 0.3333, 0.3333, 0.4447], ["Si", 0.5, 0.6667, 0.4447], ["Si", 0.5, 0.1667, 0.4447], ["Si", 0.6667, 0.5, 0.4447], ["Si", 0.8333, 0.8333, 0.4447], ["Si", 0.6667, 1.0, 0.4447], ["Si", 0.8333, 0.3333, 0.4447], ["Si", 0.0, 0.6667, 0.4447], ["Si", 0.0, 0.1667, 0.4447], ["C", 0.1667, 0.6667, 0.4322], ["C", 0.3333, 0.0, 0.4322], ["C", 0.1667, 0.1667, 0.4322], ["C", 0.3333, 0.5, 0.4322], ["C", 0.5, 0.8333, 0.4322], ["C", 0.5, 0.3333, 0.4322], ["C", 0.6667, 0.6667, 0.4322], ["C", 0.8333, 0.0, 0.4322], ["C", 0.6667, 0.1667, 0.4322], ["C", 0.8333, 0.5, 0.4322], ["C", 0.0, 0.8333, 0.4322], ["C", 0.0, 0.3333, 0.4322], ["Si", 0.1667, 0.6667, 0.3946], ["Si", 0.3333, 0.0, 0.3946], ["Si", 0.1667, 0.1667, 0.3946], ["Si", 0.3333, 0.5, 0.3946], ["Si", 0.5, 0.8333, 0.3946], ["Si", 0.5, 0.3333, 0.3946], ["Si", 0.6667, 0.6667, 0.3946], ["Si", 0.8333, 0.0, 0.3946], ["Si", 0.6667, 0.1667, 0.3946], ["Si", 0.8333, 0.5, 0.3946], ["Si", 0.0, 0.8333, 0.3946], ["Si", 0.0, 0.3333, 0.3946], ["C", 1.0, 0.5, 0.3822], ["C", 0.1667, 0.8333, 0.3822], ["C", 0.0, 0.0, 0.3822], ["C", 0.1667, 0.3333, 0.3822], ["C", 0.3333, 0.6667, 0.3822], ["C", 0.3333, 0.1667, 0.3822], ["C", 0.5, 0.5, 0.3822], ["C", 0.6667, 0.8333, 0.3822], ["C", 0.5, 1.0, 0.3822], ["C", 0.6667, 0.3333, 0.3822], ["C", 0.8333, 0.6667, 0.3822], ["C", 0.8333, 0.1667, 0.3822], ["Si", 1.0, 0.5, 0.3446], ["Si", 0.1667, 0.8333, 0.3446], ["Si", 0.0, 0.0, 0.3446], ["Si", 0.1667, 0.3333, 0.3446], ["Si", 0.3333, 0.6667, 0.3446], ["Si", 0.3333, 0.1667, 0.3446], ["Si", 0.5, 0.5, 0.3446], ["Si", 0.6667, 0.8333, 0.3446], ["Si", 0.5, 1.0, 0.3446], ["Si", 0.6667, 0.3333, 0.3446], ["Si", 0.8333, 0.6667, 0.3446], ["Si", 0.8333, 0.1667, 0.3446], ["C", 0.1667, 0.6667, 0.3321], ["C", 0.3333, 0.0, 0.3321], ["C", 0.1667, 0.1667, 0.3321], ["C", 0.3333, 0.5, 0.3321], ["C", 0.5, 0.8333, 0.3321], ["C", 0.5, 0.3333, 0.3321], ["C", 0.6667, 0.6667, 0.3321], ["C", 0.8333, 0.0, 0.3321], ["C", 0.6667, 0.1667, 0.3321], ["C", 0.8333, 0.5, 0.3321], ["C", 0.0, 0.8333, 0.3321], ["C", 0.0, 0.3333, 0.3321], ["H", 0.1667, 0.6667, 0.3108], ["H", 0.3333, 0.0, 0.3108], ["H", 0.1667, 0.1667, 0.3108], ["H", 0.3333, 0.5, 0.3108], ["H", 0.5, 0.8333, 0.3108], ["H", 0.5, 0.3333, 0.3108], ["H", 0.6667, 0.6667, 0.3108], ["H", 0.8333, 0.0, 0.3108], ["H", 0.6667, 0.1667, 0.3108], ["H", 0.8333, 0.5, 0.3108], ["H", 0.0, 0.8333, 0.3108], ["H", 0.0, 0.3333, 0.3108], ["Si", 0.9943, 0.4975, 0.0009], ["Si", 0.161, 0.8284, 0.0021], ["Si", 0.9972, 0.9922, 1.0], ["Si", 0.1701, 0.3383, 0.9985], ["Si", 0.3324, 0.6799, 0.0002], ["Si", 0.3347, 0.1604, 0.9988], ["Si", 0.4944, 0.5007, 0.9986], ["Si", 0.6686, 0.8411, 0.999], ["Si", 0.5048, 0.01, 0.0025], ["Si", 0.6711, 0.3394, 0.0008], ["Si", 0.8329, 0.6651, 0.0008], ["Si", 0.837, 0.1652, 0.9989], ["C", 0.1626, 0.6636, 0.0132], ["C", 0.3305, 0.9966, 0.0136], ["C", 0.1674, 0.1661, 0.0097], ["C", 0.3332, 0.5076, 0.0116], ["C", 0.5027, 0.839, 0.0124], ["C", 0.4981, 0.3334, 0.011], ["C", 0.6641, 0.668, 0.0102], ["C", 0.8355, 0.9989, 0.0128], ["C", 0.6734, 0.1736, 0.0131], ["C", 0.8328, 0.5018, 0.0144], ["C", 0.998, 0.831, 0.014], ["C", 0.0024, 0.334, 0.0114], ["Si", 0.1658, 0.6655, 0.0505], ["Si", 0.3324, 0.9994, 0.0506], ["Si", 0.1666, 0.1663, 0.0491], ["Si", 0.3331, 0.5018, 0.0496], ["Si", 0.5008, 0.834, 0.0501], ["Si", 0.4994, 0.3331, 0.0494], ["Si", 0.666, 0.667, 0.0493], ["Si", 0.8337, 0.9995, 0.05], ["Si", 0.6687, 0.1685, 0.0502], ["Si", 0.8333, 0.5002, 0.0509], ["Si", 0.9994, 0.8327, 0.0508], ["Si", 0.0005, 0.3332, 0.0495], ["C", 0.1667, 0.5, 0.0625], ["C", 0.3333, 0.8333, 0.0625], ["C", 0.1667, 1.0, 0.0625], ["C", 0.3333, 0.3333, 0.0625], ["C", 0.5, 0.6667, 0.0625], ["C", 0.5, 0.1667, 0.0625], ["C", 0.6667, 0.5, 0.0625], ["C", 0.8333, 0.8333, 0.0625], ["C", 0.6667, 1.0, 0.0625], ["C", 0.8333, 0.3333, 0.0625], ["C", 0.0, 0.6667, 0.0625], ["C", 0.0, 0.1667, 0.0625], ["Si", 0.1667, 0.5, 0.1001], ["Si", 0.3333, 0.8333, 0.1001], ["Si", 0.1667, 1.0, 0.1001], ["Si", 0.3333, 0.3333, 0.1001], ["Si", 0.5, 0.6667, 0.1001], ["Si", 0.5, 0.1667, 0.1001], ["Si", 0.6667, 0.5, 0.1001], ["Si", 0.8333, 0.8333, 0.1001], ["Si", 0.6667, 1.0, 0.1001], ["Si", 0.8333, 0.3333, 0.1001], ["Si", 0.0, 0.6667, 0.1001], ["Si", 0.0, 0.1667, 0.1001], ["C", 0.1667, 0.6667, 0.1127], ["C", 0.3333, 0.0, 0.1127], ["C", 0.1667, 0.1667, 0.1127], ["C", 0.3333, 0.5, 0.1127], ["C", 0.5, 0.8333, 0.1127], ["C", 0.5, 0.3333, 0.1127], ["C", 0.6667, 0.6667, 0.1127], ["C", 0.8333, 0.0, 0.1127], ["C", 0.6667, 0.1667, 0.1127], ["C", 0.8333, 0.5, 0.1127], ["C", 0.0, 0.8333, 0.1127], ["C", 0.0, 0.3333, 0.1127], ["Si", 0.1667, 0.6667, 0.1502], ["Si", 0.3333, 0.0, 0.1502], ["Si", 0.1667, 0.1667, 0.1502], ["Si", 0.3333, 0.5, 0.1502], ["Si", 0.5, 0.8333, 0.1502], ["Si", 0.5, 0.3333, 0.1502], ["Si", 0.6667, 0.6667, 0.1502], ["Si", 0.8333, 0.0, 0.1502], ["Si", 0.6667, 0.1667, 0.1502], ["Si", 0.8333, 0.5, 0.1502], ["Si", 0.0, 0.8333, 0.1502], ["Si", 0.0, 0.3333, 0.1502], ["C", 1.0, 0.5, 0.1626], ["C", 0.1667, 0.8333, 0.1626], ["C", 0.0, 0.0, 0.1626], ["C", 0.1667, 0.3333, 0.1626], ["C", 0.3333, 0.6667, 0.1626], ["C", 0.3333, 0.1667, 0.1626], ["C", 0.5, 0.5, 0.1626], ["C", 0.6667, 0.8333, 0.1626], ["C", 0.5, 1.0, 0.1626], ["C", 0.6667, 0.3333, 0.1626], ["C", 0.8333, 0.6667, 0.1626], ["C", 0.8333, 0.1667, 0.1626], ["Si", 1.0, 0.5, 0.2002], ["Si", 0.1667, 0.8333, 0.2002], ["Si", 0.0, 0.0, 0.2002], ["Si", 0.1667, 0.3333, 0.2002], ["Si", 0.3333, 0.6667, 0.2002], ["Si", 0.3333, 0.1667, 0.2002], ["Si", 0.5, 0.5, 0.2002], ["Si", 0.6667, 0.8333, 0.2002], ["Si", 0.5, 1.0, 0.2002], ["Si", 0.6667, 0.3333, 0.2002], ["Si", 0.8333, 0.6667, 0.2002], ["Si", 0.8333, 0.1667, 0.2002], ["C", 0.1667, 0.6667, 0.2128], ["C", 0.3333, 0.0, 0.2128], ["C", 0.1667, 0.1667, 0.2128], ["C", 0.3333, 0.5, 0.2128], ["C", 0.5, 0.8333, 0.2128], ["C", 0.5, 0.3333, 0.2128], ["C", 0.6667, 0.6667, 0.2128], ["C", 0.8333, 0.0, 0.2128], ["C", 0.6667, 0.1667, 0.2128], ["C", 0.8333, 0.5, 0.2128], ["C", 0.0, 0.8333, 0.2128], ["C", 0.0, 0.3333, 0.2128], ["H", 0.1667, 0.6667, 0.234], ["H", 0.3333, 0.0, 0.234], ["H", 0.1667, 0.1667, 0.234], ["H", 0.3333, 0.5, 0.234], ["H", 0.5, 0.8333, 0.234], ["H", 0.5, 0.3333, 0.234], ["H", 0.6667, 0.6667, 0.234], ["H", 0.8333, 0.0, 0.234], ["H", 0.6667, 0.1667, 0.234], ["H", 0.8333, 0.5, 0.234], ["H", 0.0, 0.8333, 0.234], ["H", 0.0, 0.3333, 0.234], ["O", 0.341, 0.5585, 0.9329], ["P", 0.2502, 0.7873, 0.9485], ["O", 0.0363, 0.9102, 0.759], ["O", 0.6252, 0.061, 0.6941], ["N", 0.1458, 0.814, 0.5792], ["O", 0.7097, 0.328, 0.6436], ["O", 0.0969, 0.3536, 0.7807], ["O", 0.6713, 0.8669, 0.9663], ["O", 0.1954, 0.6824, 0.9255], ["O", 0.5007, 0.8068, 0.8114], ["O", 0.1382, 0.577, 0.6993], ["O", 0.6162, 0.2462, 0.7925], ["P", 0.233, 0.5607, 0.9099], ["P", 0.75, 0.0142, 0.9485], ["O", 0.5038, 0.0389, 0.8182], ["N", 0.4588, 0.4164, 0.7928], ["O", 0.9, 0.2541, 0.7451], ["O", 0.4696, 0.4953, 0.966], ["B", 0.5142, 0.5626, 0.6307], ["P", 0.0791, 0.1919, 0.7848], ["O", 0.3632, 0.1421, 0.8028], ["P", 0.3465, 0.6649, 0.608], ["N", 0.673, 0.379, 0.5794], ["P", 0.7665, 0.2204, 0.6339], ["O", 0.5087, 0.0434, 0.971], ["O", 0.8341, 0.6645, 0.7433], ["P", 0.754, 0.5095, 0.7289], ["P", 0.5675, 0.3408, 0.6407], ["B", 0.1737, 0.899, 0.5997], ["O", 0.8295, 0.1855, 0.6599], ["O", 0.8583, 0.2001, 0.5771], ["O", 0.5759, 0.4527, 0.8407], ["P", 0.7404, 0.0532, 0.6807], ["O", 0.1337, 0.1701, 0.7104], ["O", 0.3345, 0.6624, 0.5765], ["O", 0.631, 0.6678, 0.8093], ["O", 0.6496, 0.4882, 0.7088], ["O", 0.9681, 0.4934, 0.9684], ["O", 0.9434, 0.9463, 0.5772], ["P", 0.9509, 0.8237, 0.6766], ["N", 0.6, 0.8389, 0.8941], ["N", 0.4861, 0.473, 0.5769], ["O", 0.6989, 0.9127, 0.6631], ["O", 0.343, 0.9426, 0.9371], ["B", 0.3392, 0.4109, 0.594], ["O", 0.3601, 0.1587, 0.5768], ["O", 0.7954, 0.1072, 0.882], ["O", 0.1969, 0.3602, 0.966], ["N", 0.6039, 0.491, 0.6225], ["O", 0.4776, 0.2057, 0.6212], ["P", 0.6214, 0.7844, 0.8263], ["B", 0.4923, 0.1436, 0.8046], ["N", 0.1348, 0.8068, 0.9674], ["P", 0.7183, 0.9993, 0.9027], ["O", 0.085, 0.7415, 0.7292], ["N", 0.6682, 0.8507, 0.5782], ["P", 0.9799, 0.373, 0.7638], ["P", 0.837, 0.4998, 0.9536], ["O", 0.6597, 0.0895, 0.6205], ["O", 0.4869, 0.8153, 0.6128], ["O", 0.785, 0.734, 0.6696], ["O", 0.0066, 0.8247, 0.9243], ["P", 0.9857, 0.808, 0.7372], ["O", 0.7312, 0.5139, 0.7989], ["P", 0.7996, 0.828, 0.5918], ["O", 0.6967, 0.3771, 0.9684], ["P", 0.4107, 0.8734, 0.8251], ["N", 0.6406, 0.0332, 0.928], ["P", 0.0068, 0.0485, 0.6992], ["B", 0.5677, 0.8937, 0.5908], ["O", 0.4498, 0.8749, 0.8561], ["P", 0.6461, 0.7515, 0.6743], ["P", 0.9906, 0.8133, 0.9528], ["O", 0.3332, 0.3138, 0.9285], ["O", 0.7558, 0.9158, 0.8318], ["O", 0.9841, 0.4622, 0.5777], ["N", 0.9601, 0.8761, 0.709], ["O", 0.231, 0.2168, 0.7684], ["O", 0.8854, 0.4919, 0.7188], ["O", 0.904, 0.3278, 0.6179], ["N", 0.8452, 0.1479, 0.9663], ["N", 0.3955, 0.541, 0.6135], ["P", 0.587, 0.5002, 0.8133], ["O", 0.217, 0.6402, 0.6221], ["O", 0.0302, 0.7541, 0.668], ["P", 0.7416, 0.3945, 0.7827], ["O", 0.2124, 0.3683, 0.5776], ["O", 0.8061, 0.8362, 0.6206], ["O", 0.5432, 0.6502, 0.6522], ["O", 0.3294, 0.7367, 0.9684], ["N", 0.2102, 0.006, 0.6173], ["O", 0.3013, 0.2845, 0.6116], ["P", 0.4727, 0.7615, 0.8737], ["P", 0.3328, 0.4197, 0.9462], ["N", 0.8936, 0.4151, 0.7847], ["N", 0.3263, 0.6447, 0.8854], ["O", 0.3427, 0.1282, 0.9665], ["O", 0.5269, 0.6921, 0.8517], ["O", 0.9849, 0.9416, 0.968], ["N", 0.8538, 0.6593, 0.9661], ["O", 0.4933, 0.3408, 0.6647], ["O", 0.2593, 0.7997, 0.8181], ["O", 0.0041, 0.9909, 0.6691], ["O", 0.8373, 0.4913, 0.925], ["B", 0.9159, 0.331, 0.5902], ["O", 0.6869, 0.4019, 0.7535], ["P", 0.3272, 0.1575, 0.6072], ["P", 0.641, 0.4986, 0.5899], ["P", 0.3258, 0.2633, 0.7943], ["O", 0.8272, 0.9781, 0.9249], ["O", 0.5929, 0.7315, 0.7012], ["O", 0.0987, 0.4245, 0.9082], ["O", 0.1908, 0.2356, 0.812], ["B", 0.4031, 0.0499, 0.9571], ["N", 0.779, 0.6661, 0.5801], ["P", 0.0589, 0.5823, 0.7219], ["O", 0.8671, 0.0663, 0.6993], ["O", 0.0877, 0.5272, 0.7492], ["O", 0.5196, 0.9718, 0.5767]]}, "definitions": "The barrier for holes is the channel's valence edge less the insulator's, and that for electrons is the insulator's conduction edge less the channel's. By our own rule, the glass's valence edge passes over one filled level for every 20 anions, which in oxides usually puts it 0.2 to 0.7 eV under the highest, and with nitrogen can put it further. Its conduction edge passes over up to as many empty levels that are spread over fewer than ten atoms.", "run_times": ["r²SCAN and HSE06 on the channel's crystal (8 atoms): 8 s on 16 vCPUs (Intel Xeon).", "melt, quench and vibrations of the glass with PET-MAD, 6 runs (108 atoms): 973 to 1,247 s each on 4 vCPUs (Intel Xeon).", "r²SCAN relaxation of the glass in the DFT code, 4 runs (108 atoms): 296 to 1,444 s each on 16 vCPUs (AMD EPYC, Intel Xeon).", "levels of the glass in the DFT code, once with HSE06 and twice with dielectric-dependent PBE0, 4 runs (108 atoms): 192 to 356 s each on 16 vCPUs (AMD EPYC, Intel Xeon).", "r²SCAN relaxation of the glass in the DFT code, with no result, 2 runs: 371 to 1,265 s each on 16 vCPUs (AMD EPYC).", "melt and quench of the insulator on the channel with PET-MAD, 10 runs (287 atoms): 872 to 4,203 s each on 16 vCPUs (AMD EPYC, Intel Xeon).", "r²SCAN relaxation of the stack in the DFT code, 10 runs (383 atoms): 335 to 662 s each on 16 vCPUs (Intel Xeon)."]}